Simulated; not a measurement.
{"formula": "FeAl", "space_group": "Imma", "property": "magnetic ground state among collinear orders", "method": {"name": "r²SCAN", "program": "dft", "known_error": "On metals of V to Ni other than oxides and halides in our tests, it told rightly whether a magnet has a net moment or is an antiferromagnet in 82 of 96, made strong magnets' net moments 14% too large on average, and gave moments to 13 of 22 that have no magnetic order. Its competing phases and elements may have used any of our builds. Put on one zero, their energies agreed within 0.13 meV per atom in nine of ten, but about one magnetic run in fifty ended in another state."}, "notes": ["The moments are spins alone, and a site's is that within a sphere whose radius is about 0.4 of its atom's shortest bond.", "r²SCAN puts the magnetic metals Cr, Fe and Co too low in energy beside many of their compounds, so one that has been made can seem unstable, most of all where that element is among its competing phases.", "Plain r²SCAN's moments in the antiferromagnetic metals that we tested were about right where the measured ones are large, but 1 to 2 μB too high where those are about 2 μB or less. Plain r²SCAN also gives moments, small or large, to many metals that have no magnetic order."], "caution": "Some of these results are doubtful; see the notes after them.", "values": {"magnetic_order": "antiferromagnetic", "kind_of_order_is_decided_in_this_method": true, "net_moment_μB_per_formula_unit": 0.0, "site_moments_μB": {"Fe": [2.38, -2.38]}, "list_of_orders": [{"order": "the ground state's order (spins opposed in none of the Fe–Fe pairs at 2.39 Å, half at 3.01 Å, all at 6.49 Å and half at 6.51 Å)", "energy_meV_per_magnetic_atom": -38}, {"order": "spins opposed in none of the Fe–Fe pairs at 2.39 Å, half at 3.01 Å, none at 6.49 Å and half at 6.51 Å", "energy_meV_per_magnetic_atom": -37}, {"order": "parallel spins", "energy_meV_per_magnetic_atom": 0}, {"order": "spins opposed in none of the Fe–Fe pairs at 2.39 Å, all at 3.01 Å, none at 6.49 Å and all at 6.51 Å", "energy_meV_per_magnetic_atom": 13.9}, {"order": "spins opposed in all of the Fe–Fe pairs at 2.39 Å, all at 3.01 Å, all at 6.49 Å and none at 6.51 Å (1.8 μB on Fe)", "energy_meV_per_magnetic_atom": 333}]}, "structure": {"cell": {"a": 3.106, "b": 4.005, "c": 8.205}, "sites": [["Fe", "4e", 0, 0.25, 0.1391], ["Al", "4e", 0, 0.25, 0.6141]], "relaxed_in": "r²SCAN", "starting_structure": "a calculated one from the Alexandria database"}, "ground_state": {"method": "r²SCAN", "program": "dft", "energy_above_hull_meV_per_atom": 4}, "notes_on_the_results": {"notes": ["By their coarse meshes of k-points, the list's energies can be several meV off.", "Spins are parallel out to 2.39 Å, and opposed in half of the Fe–Fe pairs at 3.04 Å and in none at 3.11 Å.", "This is the lowest state found from 16 collinear starts. The list's distances and energies, per Fe, are from rougher runs with fewer k-points, on the structure relaxed from parallel spins. With the two compared states relaxed and with the full k-points, this state lies 44 meV per Fe below parallel spins. The list leaves out further states, from +169 up.", "By our own fit to the orders' energies, the couplings compete. So a non-collinear order, which this search leaves out, may be lower.", "In its magnetic order, a distortion strains the crystal by up to 1.0%, which is averaged out in the structure that is given."]}}